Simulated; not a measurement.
{"formula": "CuSiO3·H2O", "space_group": "R-3", "property": "relaxed structure and ground state", "method": {"name": "vdW-DF3-opt2", "program": "VASP 6.6.1", "in_general": "The crystal is relaxed with density functional theory in VASP, a plane-wave PAW code, using vdW-DF3-opt2, a nonlocal van der Waals functional, with spin. DFT starts from a learned potential's guess (PET-MAD or PET-OMat) where that lies near the starting structure, and from the starting structure too where the guess goes far. A few collinear magnetic orders are tried wherever a moment survives, and the relaxation keeps the starting symmetry unless such an order lowers it. All this is at 0 K, for perfectly ordered crystals, without zero-point energy, spin–orbit coupling or a Hubbard U. VASP gives the energies, forces and stresses, and our own optimiser moves the atoms and the cell, with the stress corrected for the finite cutoff."}, "structure": {"cell": {"a": 14.635, "c": 7.78}, "sites": [["Cu", "18f", 0.0025, 0.4051, 0.4336], ["H", "18f", 0.0266, 0.1507, 0.9594], ["H", "18f", 0.0622, 0.8886, 0.1923], ["Si", "18f", 0.0421, 0.8246, 0.5419], ["O", "18f", 0.021, 0.7193, 0.4354], ["O", "18f", 0.047, 0.8659, 0.0712], ["O", "18f", 0.0659, 0.5577, 0.3838], ["O", "18f", 0.0714, 0.1806, 0.4154]], "relaxed_in": "vdW-DF3-opt2", "starting_structure": "a measured one from the Crystallography Open Database", "before_relaxation": {"space_group": "R-3", "cell": {"a": 14.566, "c": 7.778}, "sites": [["Cu", "18f", 0.0039, 0.4065, 0.437], ["H", "18f", 0.04, 0.146, 0.941], ["H", "18f", 0.053, 0.891, 0.18], ["Si", "18f", 0.0418, 0.8244, 0.5413], ["O", "18f", 0.0188, 0.7193, 0.4359], ["O", "18f", 0.0398, 0.8578, 0.0785], ["O", "18f", 0.0656, 0.5588, 0.3806], ["O", "18f", 0.0715, 0.1809, 0.4173]]}}, "values": {"volume_Å3_per_atom": 10.02, "density_g_per_cm3": 3.27, "formation_energy_eV_per_atom": -1.625, "band_gap_eV": 0.75, "least_direct_gap_eV": 0.79, "magnetic_order": "antiferromagnetic", "net_spin_moment_μB_per_formula_unit": 0.0, "largest_atomic_spin_moment_μB": 0.6}, "measured": ["Measured at an unlisted temperature: a = 14.566 Å and c = 7.778 Å (Ribbe et al., American Mineralogist 62, 807, 1977; COD 9000576). The relaxed volume is 1.0% larger. In the measured cell, the relaxed fractional coordinates put every atom but H within 0.13 Å of its measured place, and every H within 0.28 Å. A measured place of H is often rough, above all where it was found with X-rays, which hardly see H and put it too near the atom that it is bonded to."], "notes_on_the_results": {"notes": ["Relaxed CuSiO₃·H₂O: space group R-3, 48 atoms in the primitive cell, 10.02 Å³ per atom, 3.27 g/cm³", "Neighbours: Cu has 5 O (4 at 1.95 to 1.98 and 1 at 2.49 Å) [1 more O at 2.81 Å]. H1 has 1 O at 1.01 Å, and faces 1 O at 1.65 Å (O–H···O 162°). H2 has 1 O at 0.99 Å, and faces 1 O at 1.85 Å (O–H···O 171°). Si has 4 O (1 at 1.62, 1 at 1.64 and 2 at 1.66 Å) [SiO₄ tetrahedron, angles 106 to 113°]. O1 and O3 have 1 Si at 1.62 to 1.64 Å and 2 Cu at 1.95 to 1.98 Å. O2 has 2 H at 0.99 and 1.01 Å (110° apart) and 1 Cu at 2.49 Å. O4 has 2 Si at 1.66 Å (129° apart). The shortest Si–Si distance is 3.00 Å, Cu–Cu 3.00 Å and Cu–Si 3.09 Å.", "DFT ends in this structure both from the starting structure and from a learned potential's guess.", "Formation energy: −1.625 eV per atom, from fcc Cu (space group Fm-3m), H₂ molecules, Si (space group Fd-3m) and O₂ molecules.", "Magnetism: antiferromagnetic, with no net moment. Spins are opposed in all of the Cu–Cu pairs at 3.00 Å and in 2/3 at 3.15 Å. The spins form alternating (110) layers, 1.4 to 2.8 Å apart. The moments within atomic spheres, whose radii are about 0.4 of each atom's shortest bond and so grow with it, are Cu ±0.59; O1 ±0.12 and 0.00 μB. A doubled cell would be over our limit of 80 atoms, so spins that are one cell apart were parallel in every start.", "This is the lowest state found from five collinear starts. On the structure relaxed from parallel spins, rougher runs with fewer k-points give the states these energies in meV per Cu, by the share of Cu–Cu pairs that are opposed: this order (all at 2.98 Å and 2/3 at 3.16 Å), −22; none at 2.98 Å and 2/3 at 3.16 Å, −14.3; all at 2.98 Å and none at 3.16 Å, −9.9; parallel, 0. With each relaxed and with the full k-points, this state lies 25 meV per Cu below parallel spins. The list leaves out the state without moments, which lies at +109.", "This order shifts atoms by up to 0.02 Å, which is averaged out in the structure above. Before that averaging, 1/3 of Cu has 5 O (4 at 1.95 to 1.99 and 1 at 2.47 Å) and 2/3 has 5 O (4 at 1.95 to 1.98 and 1 at 2.50 Å).", "Band gap (vdW-DF3-opt2): 0.75 eV, indirect, from the zone-boundary point k = (0.5, 0, 0.5) to the zone-boundary point k = (0.5, 0.5, 0). The least direct gap is 0.79 eV, at the zone-boundary point k = (0.5, 0, 0.5). Here k is in the reciprocal axes of the conventional cell."]}, "run_times": {"this_calculation": ["The learned potential PET-MAD, first guess at the structure, which DFT may not use (48 atoms): 19 s on 4 vCPUs (Intel Xeon).", "VASP, vdW-DF3-opt2 single point, 9 runs (48 atoms): from 82 s (3×3×3 k-mesh, light settings) to 6.9 min (40 k-points, spin-polarised) on 32 vCPUs, summing to 42 min.", "The learned potential PET-OMat, finite-difference Hessian to precondition DFT's relaxation, 5 runs (48 atoms): 15 to 29 s each on 4 vCPUs (AMD EPYC), summing to 1.8 min.", "VASP, vdW-DF3-opt2 relaxation, 5 runs (48 atoms, spin-polarised): from 24 min (54 k-points, 3 steps) to 48 min (48 k-points, 5 steps) on 32 vCPUs, summing to 2.8 h.", "VASP, vdW-DF3-opt2 single point with band energies (48 atoms, 48 k-points, bands at 205 k-points, spin-polarised): 52 min on 32 vCPUs (AMD EPYC).", "Together these used 141 vCPU-hours."]}}